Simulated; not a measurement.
{"formula": "CuCo4InSe8", "space_group": "F-43m", "property": "effective masses", "method": {"name": "r²SCAN without spin–orbit coupling or phonons, as the bare bands' conductivity masses, averaged over each edge's carriers at 300 K", "program": "The DFT code and BoltzTraP2 26.3.1", "known_error": "We have no test on the edges of a gap that may lie between d levels, whose masses depend strongly on the functional."}, "notes": ["The distance to the next band is the least at one k-point, among the states within 0.1 eV of the edge.", "Spin–orbit coupling on its heavy atoms can change the masses markedly.", "Spin–orbit coupling splits a degenerate valence top, and in our tests on nine cubic crystals made the holes' density-of-states mass 1.8 times lighter.", "The remaining notes are on the crystal's structure and ground state.", "r²SCAN puts Cu's and Ag's filled d levels too high, so such a compound's gap is typically 0.6 to 1.1 eV too narrow, and can close."], "caution": "Some of these results are doubtful; see the notes after them.", "structure": {"cell": {"a": 10.216}, "sites": [["Cu", "4a", 0, 0, 0], ["Co", "16e", 0.6277, 0.6277, 0.6277], ["In", "4c", 0.25, 0.25, 0.25], ["Se", "16e", 0.3935, 0.3935, 0.3935], ["Se", "16e", 0.8612, 0.8612, 0.8612]], "relaxed_in": "r²SCAN", "starting_structure": "a calculated one, made by putting other elements into a structure from the Materials Project or the Crystallography Open Database and relaxing it with the learned potential PET-OMat"}, "values": {"electron_mass_mₑ": 0.62, "electron_density_of_states_mass_mₑ": 1.6, "effective_density_of_conduction_states_at_300_K_per_cm3": 5.2e+19, "conduction_bottom_at": "X", "distance_to_the_next_conduction_band_eV": 0.12, "hole_mass_mₑ": 2.3, "hole_density_of_states_mass_mₑ": 5.1, "effective_density_of_valence_states_at_300_K_per_cm3": 2.9e+20, "valence_top_at": "Γ", "distance_to_the_next_valence_band_eV": 0.0}, "ground_state": {"method": "r²SCAN", "program": "dft", "energy_above_hull_meV_per_atom": 29, "magnetic_order": "none"}, "notes_on_the_results": {"notes": ["Three bands meet at the valence top, to within 5 meV.", "The gap of these bands, 0.35 eV, is well under HSE06's with spin–orbit coupling, 0.73, but HSE06 can overstate the gaps of such compounds, so either may be the nearer."]}, "run_times": {"this_property": ["r²SCAN single point with band energies, 3 runs (14 atoms, 5×5×5 k-mesh): from 12 s (bands at 1 k-point) to 24 s (bands at 36 k-points) on 4 vCPUs (AMD EPYC), summing to 56 s.", "r²SCAN single point with band energies, 4 runs (14 atoms, 5×5×5 k-mesh): from 21 s (bands at 136 k-points) to 54 s (bands at 320 k-points) on 16 vCPUs (AMD EPYC), summing to 2.5 min.", "BoltzTraP2, band interpolation and Boltzmann transport (14 atoms, 7 bands, 244 irreducible k-points): 9 s on 4 vCPUs (AMD EPYC).", "Together these used 45 vCPU-minutes."]}}